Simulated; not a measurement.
{"formula": "Ti6FeZn5", "space_group": "Immm", "property": "relaxed structure and formation energy", "method": {"name": "r²SCAN", "program": "dft", "known_error": "On magnetic metals in our tests, it missed measured formation enthalpies by 0.08 eV per atom and volumes by 2% on average. Its competing phases and elements may have used any of our builds. Put on one zero, their energies agreed within 0.13 meV per atom in nine of ten, but about one magnetic run in fifty ended in another state."}, "notes": ["A learned potential took the relaxation's first steps, and DFT finished it. No distortion of lower symmetry was looked for, except any that an order of spins or orbitals brings, so the crystal may be unstable against one.", "The hull is built from a list of measured and predicted phases of these elements, in the same method. Most of those were relaxed by a learned potential and then loosely by DFT, which in a few left the potential's cell as it was.", "In our tests the cohesive energies of 22 transition metals missed by 0.4 eV per atom on average, and a compound carries its elements' errors in proportion.", "The states at the Fermi level are averaged over about 0.1 eV.", "A label such as Ti1 counts that element's sites, in the structure's order.", "The formation energy is relative to ω-Ti (lower in r²SCAN than its usual form), ferromagnetic bcc Fe and hcp Zn.", "Our list of phases has no other structure of this formula, so none was compared.", "r²SCAN puts the magnetic metals Cr, Fe and Co too low in energy beside many of their compounds, so one that has been made can seem unstable, most of all where that element is among its competing phases. In our tests, the formation energies of CoSb, Co₂P, Zr₂Co, HfCo₂, FeGe, FeSi and Cr₃Si lay about 0.1 to 0.2 eV per atom above measured ones, but those of Pt's alloys with Cr or Fe (CrPt₃, FePt, FePt₃ and Fe₃Pt) lay about as far below.", "r²SCAN can give a metal moments that are too large, or that the real one lacks, and can choose the wrong order."], "caution": "Some of these results are doubtful; see the notes after them.", "values": {"formation_energy_eV_per_atom": -0.215, "energy_above_hull_meV_per_atom": 42, "cohesive_energy_eV_per_atom": 3.56, "band_gap_eV": 0.0, "states_at_fermi_level_per_eV_per_atom": 0.55, "unenhanced_sommerfeld_coefficient_mJ_per_K2_per_mol_of_atoms": 1.29, "density_g_per_cm3": 6.16, "volume_Å3_per_atom": 15.05, "magnetic_order": "antiferromagnetic", "kind_of_order_is_decided_in_this_method": true, "net_moment_μB_per_formula_unit": 0.0, "dimensions_of_bonding": 3, "is_polar": false, "nearest_neighbours_Å": {"Ti–Fe": 2.59, "Ti–Zn": 2.65}, "neighbours": {"Ti1": "2 Fe at 2.65 Å, 6 Zn (2 at 2.72 and 4 at 2.75 Å) and 6 Ti (1 at 2.95, 4 at 3.05 and 1 at 3.29 Å)", "Ti2": "1 Fe at 2.59 Å, 7 Zn at 2.65 to 2.73 Å and 6 Ti (1 at 3.01, 2 at 3.05 and 3 at 3.23 Å)", "Fe": "8 Ti (4 at 2.59 and 4 at 2.65 Å) and 6 Zn (2 at 3.12 and 4 at 3.18 Å)", "Zn1": "8 Ti (4 at 2.65 and 4 at 2.75 Å), 4 Zn at 3.12 Å and 2 Fe at 3.12 Å", "Zn2": "8 Ti (4 at 2.67, 2 at 2.71 and 2 at 2.72 Å) and 4 Zn (2 at 3.03 and 2 at 3.12 Å)", "Zn3": "8 Ti (2 at 2.71, 4 at 2.73 and 2 at 2.75 Å) and 6 Zn (2 at 3.03 and 4 at 3.12 Å)"}, "lowest_mixture_of_other_formulas": [{"formula": "TiZn", "space_group": "P4/mmm", "share_of_atoms": 0.833, "formation_energy_eV_per_atom": -0.263, "structure_is_by_analogy": true}, {"formula": "TiFe", "space_group": "Pm-3m", "share_of_atoms": 0.167, "formation_energy_eV_per_atom": -0.228, "structure_is_from": "the Materials Project"}], "energy_above_that_mixture_meV_per_atom": 42}, "structure": {"cell": {"a": 4.404, "b": 6.24, "c": 13.14}, "sites": [["Ti", "4g", 0, 0.2365, 0], ["Ti", "8l", 0, 0.2587, 0.3396], ["Fe", "2b", 0, 0.5, 0.5], ["Zn", "2c", 0.5, 0.5, 0], ["Zn", "4i", 0, 0, 0.1742], ["Zn", "4j", 0.5, 0, 0.3323]], "relaxed_in": "r²SCAN", "before_relaxation": {"source": "a calculated one from the Alexandria database", "space_group": "Immm", "cell": {"a": 4.403, "b": 6.275, "c": 13.114}, "sites": [["Ti", "4g", 0, 0.2359, 0], ["Ti", "8l", 0, 0.2616, 0.342], ["Fe", "2b", 0, 0.5, 0.5], ["Zn", "2c", 0.5, 0.5, 0], ["Zn", "4i", 0, 0, 0.1777], ["Zn", "4j", 0.5, 0, 0.3328]]}}, "notes_on_the_results": {"notes": ["In its magnetic order, a distortion shifts atoms by up to 0.03 Å, which is averaged out in the structure that is given."]}, "run_times": {"relaxation_and_ground_state": ["The learned potential PET-OMat, first guess at the structure, which DFT may not use (12 atoms): 9 s on 4 vCPUs (AMD EPYC).", "r²SCAN single point (12 atoms, 48 k-points, spin-polarised): 75 s on 4 vCPUs (AMD EPYC).", "r²SCAN single point, 3 runs (12 atoms, spin-polarised, light settings): from 33 s (243 k-points) to 2.6 min (288 k-points) on 16 vCPUs (AMD EPYC), summing to 5.5 min.", "r²SCAN relaxation, 3 runs (spin-polarised): from 18 s (12 atoms, 192 k-points, 5 steps) to 56 s (24 atoms, 120 k-points, 6 steps) on 16 vCPUs (AMD EPYC), summing to 1.7 min.", "r²SCAN single point (12 atoms, 243 k-points, light settings): 14 s on 4 vCPUs (Intel Xeon).", "r²SCAN single point, 17 runs (spin-polarised): from 10 s (12 atoms, 243 k-points, light settings) to 64 s (24 atoms, 120 k-points, light settings) on 16 vCPUs (AMD EPYC), summing to 8.2 min.", "r²SCAN single point with band energies (24 atoms, 288 k-points, bands at 196 k-points, spin-polarised): 1.8 min on 16 vCPUs (AMD EPYC).", "Together these used 4.7 vCPU-hours."]}}